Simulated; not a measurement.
{"property": "migration barrier of a dopant or an impurity", "host": "YOF", "host_structure": "rhombohedral", "guest": "Zn", "defect": "interstitial Zn", "charge": 2, "unpaired_electrons": 0, "choice_of_charge": "A rough first look in r²SCAN tried the charges +2 and 0. This one was taken as the lowest of those over part of the gap. It needn't be the stable one at a given Fermi level.", "definition": "The highest point of the lowest path that was found on which the guest can travel without end in at least one direction, counted from the defect's lowest form (a form is a relaxed local minimum), at a fixed charge and spin. As for diffusion in equilibrium, the path needn't pass through that form, though a guest that starts there has to get out of it first. The guest may take a host atom's site while that atom stays beside it (within 3.3 Å for the lowest form, unless the path has a lower one, and about 4.7 Å on the way, or 0.3 Å more in the larger cell). It leaves out the energy to form the defect, and any trapping at others.", "method": "Plane-wave PAW DFT in our DFT code, on the host's r²SCAN lattice, with the supercell fixed and all atoms free. Forms were relaxed from many starts and joined by climbing-image elastic bands, in r²SCAN at 420 eV, in 96 sites with one mean-value k-point. The search then went on from its low forms and hops in 288 sites with the Γ point. In all it took 72 relaxations and 34 bands in r²SCAN. r²SCAN's barrier is from single points on the deciding structures, at 520 eV with one mean-value k-point. HSE06's adds to each of those the change from r²SCAN to HSE06 in the 96-site cell, where both relaxed the forms and the bands. HSE06 had no search of its own. The barrier has no spin polarisation. Single points at 420 eV, with the searches' k-points, then tested the lowest form and the highest saddle against r²SCAN's triplet and, if that lay under 2.5 eV above, against a start with opposite spins. Warnings about magnetism can come from those. A charged cell has a uniform background, and no correction, which would nearly cancel in a barrier. There is no zero-point, thermal, spin–orbit or added dispersion term.", "known_errors": "Against measured barriers of interstitials, r²SCAN missed 13 in covalent semiconductors, mostly silicon, by 0.11 eV on average (at worst 0.75 too low); 5 of H, Li and He in TiO₂, SnO₂ and In₂O₃ by 0.42 eV on average (at worst 1.15 too low); and 10 loosely measured ones, most in nitrides, by 0.43 eV on average (at worst 1.15 too low). HSE06 did about as well. None was of a halogen or in HfO₂, ZrO₂ or Al₂O₃, and a measured barrier can include trapping or be along a harder direction. The search can miss a lower form or path. A second one, with other random starts and twice the effort, moved 3 of 97 barriers by over 0.1 eV. VASP, on the same structures, came within 0.02 eV of 18 r²SCAN barriers of closed-shell defects in hosts with a gap, on average, and 0.11 at worst.", "migration_barrier_eV": {"r2SCAN": 2.62, "HSE06": 2.59}, "r2SCAN_barrier_is_for_travel": "within the (0 0 1) plane", "directions": {"about": "These are r²SCAN's as relaxed, and those by extent count from form A. Directions and planes are in the conventional cell, and stand for their equivalents, which together may span more dimensions than one path does. All but the lowest had a lighter search, and so are upper bounds.", "r2SCAN_barriers_by_extent_of_travel_eV": {"within the (0 0 1) plane": 2.62, "in all three dimensions": 3.12}}, "path": {"about": "Structures and energies here are r²SCAN's as relaxed, before the final single points, and energies count from form A. A letter stands for all of a form's copies by symmetry, and a hop may be taken either way. Up to five of the lowest forms are listed, with those on the path. Other atoms than those named may lie well off their sites.", "forms": {"A": {"r2SCAN_energy_eV": 0.0, "is": "Zn between the sites. Nearest to the guest are 2 O at 1.91 Å and 6 F at 2.31 to 2.32 Å."}, "B": {"r2SCAN_energy_eV": 0.61, "is": "Zn between the sites. Nearest to the guest are 6 O at 2.20 to 2.21 Å and 2 F at 2.57 to 2.58 Å."}, "C": {"r2SCAN_energy_eV": 2.46, "is": "Zn 0.7 Å from a site of Y, with a displaced Y atom 3.1 Å from it. Nearest to the guest are 3 O at 1.95 to 1.97 Å and 1 O at 2.20 Å."}, "D": {"r2SCAN_energy_eV": 2.57, "is": "Zn 0.8 Å from a site of O, with a displaced O atom 1.8 Å from it. Nearest to the guest are 1 O at 1.78 Å and 3 O at 1.99 Å."}}, "hops": [{"hop": 1, "between": ["B", "D"], "largest_moves": "Zn by 2.2 Å and O by 1.0 Å", "r2SCAN_energies_along_it_eV": [0.61, 0.84, 1.33, 2.16, 2.62, 2.57], "is_the_highest": true}], "a_sequence_of_hops_that_repeats": [1, 1], "at_the_highest_saddle": "Nearest to the guest are 3 O at 1.78 to 1.91 Å.", "r2SCAN_top_of_the_lowest_path_found_that_passes_through_A_as_relaxed_eV": 3.12}, "r2SCAN_as_relaxed_by_sites_in_the_supercell_eV": {"96": 2.38, "288": 2.62, "96, for the larger cell's form and saddle": 2.38}, "structures": {"about": "The cells are the host's r²SCAN ones. The atoms are those within 4.5 Å of the guest, in Å from it, as r²SCAN relaxed them. The saddle needn't lie beside the lowest form.", "space_group": "R-3m (166)", "conventional_cell_ang": [[3.796, 0.0, 0.0], [-1.898, 3.288, 0.0], [0.0, 0.0, 18.905]], "supercell_ang": [[15.185, 0.0, 0.0], [7.593, 13.151, 0.0], [0.0, 0.0, 18.905]], "lowest_form": ["Zn 0.00 0.00 0.00", "O 0.00 0.00 -1.91", "O 0.00 0.00 1.91", "F -1.93 -1.11 0.61", "F -1.93 1.12 -0.62", "F 0.00 -2.23 -0.62", "F 0.01 2.23 0.62", "F 1.94 -1.11 0.62", "F 1.94 1.12 -0.62", "Y -2.03 1.18 1.79", "Y 0.01 -2.34 1.79", "Y -2.03 -1.17 -1.79", "Y 2.04 1.17 1.79", "Y 0.01 2.35 -1.79", "Y 2.04 -1.17 -1.79", "O -3.81 0.00 2.31", "O -1.90 -3.30 2.31", "O -3.81 0.00 -2.31", "O -1.90 3.31 2.31", "O -1.90 -3.30 -2.31", "O -1.90 3.31 -2.31", "O 1.92 -3.30 2.31", "O 1.91 -3.30 -2.31", "O 1.92 3.31 2.30", "O 3.82 0.00 2.31", "O 1.92 3.31 -2.31", "O 3.82 0.00 -2.31", "F -3.82 -2.21 -0.71", "F -3.82 2.21 0.70", "F 0.01 -4.41 0.70", "F 0.01 4.42 -0.71", "F 3.83 -2.21 -0.71", "F 3.83 2.21 0.70"], "highest_saddle": ["Zn 0.00 0.00 0.00", "O 0.00 0.36 1.74", "O 1.60 -0.52 -0.90", "O -1.60 -0.52 -0.90", "O 0.00 2.17 -0.84", "Y 0.00 0.53 -2.34", "Y -2.06 -0.74 1.62", "Y 2.06 -0.74 1.62", "Y 0.00 2.64 1.48", "F 0.00 -1.99 2.51", "F 0.00 -1.70 -2.73", "O -1.93 -2.81 0.78", "O 1.94 -2.81 0.78", "F 2.07 1.56 2.46", "F -2.07 1.56 2.46", "F -1.91 1.53 -2.74", "F 1.91 1.53 -2.74", "Y -1.89 -2.88 -1.48", "Y 1.89 -2.88 -1.48", "O -3.78 0.34 0.77", "O 3.78 0.34 0.77", "O 0.00 -3.92 -0.92", "Y -3.81 0.42 -1.48", "Y 3.81 0.42 -1.48", "O -1.85 3.68 0.76", "O 1.85 3.68 0.76", "Y 0.00 -3.97 1.36", "F -1.93 -0.71 3.84", "F 1.93 -0.71 3.84", "Y -1.92 3.68 -1.47", "Y 1.92 3.68 -1.47", "F 0.00 0.43 -4.42"]}, "warnings_in_any_run_including_those_set_aside": {"cutoff_below_recommended": "The cutoff of 420 eV is below the recommended 500 eV.", "neb_end_point": "The first end point is at least 1.679 eV higher than another geometry on the same side of the energy maximum, so the barrier from this end point is underestimated.", "lost_moment": "An atom or the cell lost its initial magnetic moment."}, "run_times": ["a first look at one charge, with several r²SCAN relaxations side by side, in our DFT code (97 atoms): 247 s on 16 vCPUs (AMD EPYC).", "a stretch of the search, which is many r²SCAN relaxations and elastic bands, in our DFT code, 2 runs (97 to 289 atoms): 3,396 to 4,591 s each on 16 vCPUs (AMD EPYC).", "r²SCAN single point, in our DFT code, 2 runs (97 atoms): 26 to 33 s each on 16 vCPUs (AMD EPYC).", "r²SCAN single point, at the higher cutoff and on the finer mesh, in our DFT code, 2 runs (289 atoms): 90 to 116 s each on 16 vCPUs (AMD EPYC).", "relaxations in r²SCAN and then in HSE06, in our DFT code (97 atoms): 102 s on 16 vCPUs (AMD EPYC).", "elastic bands in r²SCAN and then in HSE06, with their ends' relaxations, in our DFT code (97 atoms): 404 s on 16 vCPUs (AMD EPYC).", "HSE06 single point, in our DFT code (97 atoms): 74 s on 16 vCPUs (AMD EPYC).", "r²SCAN single points that test a closed shell against spin-polarised states, in our DFT code, 3 runs (97 to 289 atoms): 59 to 400 s each on 16 vCPUs (AMD EPYC)."]}